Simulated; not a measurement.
{"formula": "C8H11Cl2CuN2", "space_group": "P-1", "property": "Bader charges", "method": {"name": "r²SCAN+rVV10, with Bader's analysis of the density", "program": "our DFT code", "known_error": "In our tests on over 100 crystals, our DFT code's and VASP's mean charges of an element differed by 0.01 e in the median, and by about 0.3 e at most, in perchlorates, where our DFT code's match a calculation with all the electrons."}, "notes": ["Sites are numbered by element in the order of the structure's list, and are given only where an element's atoms differ by 0.05 e or more.", "A Bader charge is not an oxidation state: in a salt it's usually smaller, and in an alloy it also counts how the atoms share the space.", "Our own script averages the atoms' charges, and gives any maximum of the density on a bond between two like atoms of a non-metal or metalloid to those atoms.", "The remaining notes are on the crystal's structure and ground state.", "r²SCAN binds monovalent Cu in halides too weakly against divalent Cu and the metal, by 0.3 to 0.5 eV for each Cu atom in our tests against measurement. So it makes the real CuCl, CuBr and CuI unstable, and halides with less Cu too stable.", "r²SCAN+rVV10 puts Cu's and Ag's filled d levels too high, so such a compound's gap is typically 0.6 to 1.1 eV too narrow, and can close."], "structure": {"cell": {"a": 6.634, "b": 8.425, "c": 9.322, "alpha": 78.57, "beta": 75, "gamma": 72.96}, "sites": [["N", "2i", 0.021, 0.205, 0.2477], ["N", "2i", 0.237, 0.0376, 0.0629], ["H", "2i", 0.0153, 0.8216, 0.2044], ["H", "2i", 0.0054, 0.4592, 0.1892], ["H", "2i", 0.1156, 0.5531, 0.3792], ["H", "2i", 0.1743, 0.6496, 0.5908], ["H", "2i", 0.2049, 0.3324, 0.0674], ["H", "2i", 0.2702, 0.1381, 0.5674], ["H", "2i", 0.2869, 0.1327, 0.9907], ["H", "2i", 0.2705, 0.9267, 0.0226], ["H", "2i", 0.3397, 0.4174, 0.4662], ["H", "2i", 0.3697, 0.8644, 0.4564], ["H", "2i", 0.4063, 0.2106, 0.2907], ["Cu", "2i", 0.4762, 0.4915, 0.1888], ["C", "2i", 0.0289, 0.065, 0.7443], ["C", "2i", 0.0798, 0.0605, 0.1852], ["C", "2i", 0.1305, 0.3416, 0.185], ["C", "2i", 0.1394, 0.7704, 0.628], ["C", "2i", 0.1887, 0.0402, 0.6182], ["C", "2i", 0.2465, 0.8894, 0.557], ["C", "2i", 0.2561, 0.4465, 0.3744], ["C", "2i", 0.2899, 0.3314, 0.2777], ["Cl", "2i", 0.2771, 0.6668, 0.9858], ["Cl", "2i", 0.3755, 0.3188, 0.7681]], "relaxed_in": "r²SCAN+rVV10", "starting_structure": "a measured one from the Crystallography Open Database"}, "values": {"mean_charges_e": {"N": -1.31, "H": 0.16, "Cu": 0.72, "C": 0.19, "Cl": -0.7}, "charges_of_unlike_sites_e": {"H1": 0.12, "H2": 0.11, "H3": 0.05, "H4": 0.12, "H5": 0.09, "H6": 0.09, "H7": 0.48, "H8": 0.48, "H9": 0.08, "H10": 0.1, "H11": 0.06, "C1": 0.01, "C2": 1.09, "C3": 0.3, "C4": 0.42, "C5": -0.02, "C6": 0.02, "C7": -0.18, "C8": -0.13}, "mean_basin_volumes_Å3": {"N": 13.5, "H": 5.4, "Cu": 12.6, "C": 9.8, "Cl": 30.2}}, "ground_state": {"method": "r²SCAN+rVV10", "program": "our DFT code", "energy_above_hull_meV_per_atom": 203, "magnetic_order": "none"}, "notes_on_the_results": {"notes": ["The remaining notes are on the crystal's structure and ground state.", "Its volume ends 5% smaller than in the measured structure from which it began. The calculation leaves out thermal and zero-point expansion."]}, "run_times": {"this_property": ["Our DFT code, r²SCAN+rVV10 single point with Bader charges (48 atoms, 96 k-points): 33 s on 16 vCPUs (AMD EPYC)."]}}